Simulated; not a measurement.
{"formula": "VNi4P2", "space_group": "P4_2/mnm", "property": "Bader charges", "method": {"name": "r²SCAN, with Bader's analysis of the density", "program": "our DFT code", "known_error": "In our tests on over 100 crystals, our DFT code's and VASP's mean charges of an element differed by 0.01 e in the median, and by about 0.3 e at most, in perchlorates, where our DFT code's match a calculation with all the electrons."}, "notes": ["A Bader charge is not an oxidation state: in a salt it's usually smaller, and in an alloy it also counts how the atoms share the space.", "Our own script averages the atoms' charges, and gives any maximum of the density on a bond between two like atoms of a non-metal or metalloid to those atoms.", "Electrons between the atoms, as in an electride, count as an atom's unless the density has a maximum there.", "The remaining notes are on the crystal's structure and ground state.", "A non-collinear magnetic order, of which none was calculated, may be lower.", "r²SCAN can give a metal moments that are too large, or that the real one lacks, and can choose the wrong order."], "caution": "The crystal's structure or ground state is in some doubt; see the notes after the results.", "values": {"mean_charges_e": {"V": 1.27, "Ni": -0.01, "P": -0.62}, "mean_basin_volumes_Å3": {"V": 10.6, "Ni": 10.5, "P": 13.9}}, "structure": {"cell": {"a": 6.807, "c": 3.472}, "sites": [["V", "2a", 0, 0, 0], ["Ni", "8i", 0.1746, 0.5752, 0], ["P", "4f", 0.2734, 0.2734, 0]], "relaxed_in": "r²SCAN", "starting_structure": "a calculated one from the Alexandria database"}, "ground_state": {"method": "r²SCAN", "program": "our DFT code", "energy_above_hull_meV_per_atom": 51, "magnetic_order": "antiferromagnetic"}, "notes_on_the_results": {"notes": ["The remaining notes are on the crystal's structure and ground state.", "In its magnetic order, a distortion shifts atoms by up to 0.04 Å, which is averaged out in the structure that is given."]}, "run_times": {"this_property": ["Our DFT code, r²SCAN single point with Bader charges (56 atoms, 192 k-points, spin-polarised): 27 min on 16 vCPUs (Intel Xeon)."]}}